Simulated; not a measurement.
{"formula": "RbSiSe3", "space_group": "P-1", "property": "spin–orbit splittings at the band edges", "method": {"name": "r²SCAN with spin–orbit coupling", "program": "dft", "known_error": "In our tests on 11 semiconductors with no atom heavier than tellurium, r²SCAN's split-off energies were typically 5% under the measured ones (in Carrier and Wei, arXiv:cond-mat/0403409), while its gaps are usually too narrow, and its spin splittings have had only one test against measurement (Sakano et al., arXiv:1205.3005)."}, "notes": ["The bands, and so the gap, were made self-consistent with spin–orbit coupling, with no atom moved.", "The crystal has an inversion, which with time reversal keeps every level twofold, so no band's spins are split.", "Coordinates of k are in the reciprocal axes of the conventional cell.", "The remaining notes are on the crystal's structure and ground state.", "The gap in r²SCAN+rVV10 is typically 20 to 30% too narrow, by our tests."], "values": {"r²SCAN_gap_without_the_coupling_eV": 1.82, "r²SCAN_gap_with_the_coupling_eV": 1.81, "valence_top_at": "near k = (0.46, 0.06, −0.52)", "conduction_bottom_at": "near k = (0.02, 0.12, 0.06)", "valence_spin_splitting_meV": 0, "valence_spin_splitting_coefficient_α_eV_Å": 0, "conduction_spin_splitting_meV": 0, "conduction_spin_splitting_coefficient_α_eV_Å": 0}, "structure": {"cell": {"a": 6.773, "b": 7.249, "c": 7.265, "alpha": 103.9, "beta": 100.78, "gamma": 114.94}, "sites": [["Rb", "2i", 0.2241, 0.3391, 0.1812], ["Si", "2i", 0.1468, 0.8871, 0.4395], ["Se", "2i", 0.1928, 0.6613, 0.6013], ["Se", "2i", 0.2427, 0.2155, 0.678], ["Se", "2i", 0.3013, 0.8962, 0.1989]], "relaxed_in": "r²SCAN+rVV10", "starting_structure": "a calculated one from the Alexandria database"}, "ground_state": {"method": "r²SCAN+rVV10", "program": "dft", "energy_above_hull_meV_per_atom": 35, "magnetic_order": "none"}, "notes_on_the_results": {"notes": ["Without the coupling, neither edge is a threefold level that lies clear of the other bands, so no split-off energy is given."]}, "run_times": {"this_property": ["r²SCAN single point (10 atoms, 36 k-points): 15 s on 4 vCPUs (Intel Xeon).", "r²SCAN single point (10 atoms, 150 k-points): 18 s on 16 vCPUs (Intel Xeon).", "r²SCAN single point with band energies, 2 runs (10 atoms, 36 k-points): 4 s (bands at 74 k-points) and 5 s (bands at 125 k-points) on 16 vCPUs (AMD EPYC).", "r²SCAN single point with band energies, 2 runs (10 atoms, 36 k-points, bands at 15 k-points): 16 to 17 s each on 4 vCPUs (Intel Xeon).", "r²SCAN+SOC single point with band energies (10 atoms, 36 k-points, with a search for the band edges over many further k-points): 21 s on 16 vCPUs (Intel Xeon).", "Together these used 16 vCPU-minutes."]}}